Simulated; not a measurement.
{"formula": "Ba3Mg2Sb4", "space_group": "C2/m", "property": "Bader charges", "method": {"name": "r²SCAN+rVV10, with Bader's analysis of the density", "program": "our DFT code", "known_error": "In our tests on over 100 crystals, our DFT code's and VASP's mean charges of an element differed by 0.01 e in the median, and by about 0.3 e at most, in perchlorates, where our DFT code's match a calculation with all the electrons."}, "notes": ["Sites are numbered by element in the order of the structure's list, and are given only where an element's atoms differ by 0.05 e or more.", "A Bader charge is not an oxidation state: in a salt it's usually smaller, and in an alloy it also counts how the atoms share the space.", "Our own script averages the atoms' charges, and gives any maximum of the density on a bond between two like atoms of a non-metal or metalloid to those atoms.", "Electrons between the atoms, as in an electride, count as an atom's unless the density has a maximum there.", "The values leave out spin–orbit coupling."], "caution": "The crystal's structure or ground state is in some doubt; see the notes after the results.", "values": {"mean_charges_e": {"Ba": 1.31, "Mg": 1.51, "Sb": -1.74}, "charges_of_unlike_sites_e": {"Sb1": -2.12, "Sb2": -1.35}, "mean_basin_volumes_Å3": {"Ba": 29.8, "Mg": 8.2, "Sb": 52.6}}, "structure": {"cell": {"a": 18.062, "b": 4.847, "c": 7.8, "beta": 112.28}, "sites": [["Ba", "2a", 0, 0, 0], ["Ba", "4i", 0.1403, 0, 0.5727], ["Mg", "4i", 0.3234, 0, 0.024], ["Sb", "4i", 0.2076, 0, 0.1935], ["Sb", "4i", 0.4892, 0, 0.3102]], "relaxed_in": "r²SCAN+rVV10", "starting_structure": "a calculated one from the Open Quantum Materials Database"}, "ground_state": {"method": "r²SCAN+rVV10", "program": "our DFT code", "energy_above_hull_meV_per_atom": 0, "magnetic_order": "none"}, "notes_on_the_results": {"notes": ["The remaining notes are on the crystal's structure and ground state.", "The ground state's bands, in r²SCAN+rVV10, touch or overlap only slightly, and that functional can close a real gap."]}, "run_times": {"this_property": ["Our DFT code, r²SCAN+rVV10 single point with Bader charges (9 atoms, 300 k-points): 18 s on 16 vCPUs (AMD EPYC)."]}}